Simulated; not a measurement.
{"reaction": "SnEt4 + HF → SnEt3F + C2H6", "what": "Exchange of Et in tetraethyltin with HF, in the gas", "ligands": {"Et": "ethyl"}, "about": "Each species is calculated as one uncharged molecule in vacuum, in its lowest form found, whatever its form in a real solid, liquid or vapour. Molecules are chosen to fill series, and some have never been made.", "series": ["Exchange of Et in MEt4 with HF, in the gas", "Exchange of X in SnX4 with HF, in the gas", "Exchange of Et in SnEt4 with a co-reactant, in the gas"], "method": {"program": "The DFT code, in Gaussian basis sets, with all electrons and scalar relativity (X2C).", "structures": "Shapes, conformers and spins were searched with the learned potential OrbMol-v2. The lowest few of each spin were then relaxed in PBE0-D3(BJ), which also gave the harmonic vibrations. That used x2c-TZVPPall on C and H, and the energies' basis on other atoms.", "energies": "Single points on those structures, each with a search for lower electronic states, in x2c-TZVPPall (quadruple zeta from K on) with added diffuse functions, and with no counterpoise correction. Open shells are unrestricted, and so is a singlet where that lowers it. Each species has the spin that is lowest in ωB97M-V, which is the main method. ωB97M(2) is a double hybrid.", "CCSD(T)": "On restricted Hartree–Fock orbitals, in x2c-TZVPPall, plus MP2's change on going to x2c-QZVPPall with added diffuse functions. Hf to Hg instead have cc-pwCVTZ-PP and cc-pwCVQZ-PP, with core potentials. The valence is correlated, with any shells just under it, and the rest is frozen. It isn't extrapolated to a complete basis.", "thermal_terms": "An ideal gas at 1 bar, of rigid rotors with PBE0-D3(BJ)'s unscaled harmonic vibrations. The entropy of modes under about 100 cm⁻¹ is damped by Grimme's formula. Only one conformer counts, so entropies and free energies of floppy molecules are rough. All the methods share these terms, and the spin–orbit shift.", "charges_and_bond_orders": "Intrinsic charges and spin populations come from the DFT code's own form of intrinsic atomic orbitals, and bond orders are Wiberg–Mayer indices in similar orbitals.", "spin_orbit_coupling": "Its shift is that of self-consistent two-component PBE0, in a triple-zeta basis with spin–orbit core potentials on heavy atoms. A light degenerate radical has its first-order lowering instead, and a free F, Cl or Br atom has its hydride's shift plus that lowering (an atom's from the DFT code's built-in PBE atom)."}, "check_against_measurements": "This reaction counts as unchecked, as the check had too few cases like it. On 30 measured exchange enthalpies (nearly all the mean, per ligand, of replacing all of a centre's halides, methyls or hydrides with HF or water), ωB97M-V is off by a mean of 5 kJ/mol (11%), and passes the marks that were set beforehand.", "check_of_the_search": "Of 139 random reactions that were searched again, with 2.5 times the effort and other random starts, 0 of 263 species and 2 of 32 saddles came out over 4 kJ/mol lower. The largest fall in a barrier was 41 kJ/mol (13%). The reaction enthalpies moved by a mean of 0.1 kJ/mol (0.04%). That leaves out 1 whose repeat hadn't ended.", "products_less_reactants": {"enthalpy_at_298_K_kJ_per_mol": {"ωB97M-V": -103.8, "PBE0-D3(BJ)": -98.7, "r²SCAN-D4": -115.4, "ωB97M(2)": -103.6, "CCSD(T)": -95.1}, "agreement": "The 5 values agree on its sign. They span 20 kJ/mol, or 20% of ωB97M-V's.", "its_parts_kJ_per_mol": {"ωB97M-V electronic energy": -107.7, "spin–orbit shift": 0.2, "PBE0-D3(BJ) zero-point energy": 6.9, "heating to 298 K": -3.1}, "PBE0-D3(BJ)_entropy_at_298_K_J_per_mol_K": 18, "ωB97M-V_Gibbs_energy_at_1_bar_kJ_per_mol": {"298 K": -109, "500 K": -113, "700 K": -117}, "D3(BJ)_dispersion's_part_of_PBE0's_value_kJ_per_mol": 12.4}, "barrier": {"path": "One step, in the reactant's spin, in which one molecule of the co-reactant binds to the centre, and passes a hydrogen to the leaving ligand's donor atom. No other mechanism was searched, and one may be faster. Any complex of the two reactants isn't calculated here. Where a Lewis acid meets a base such as NH3 or H2O, the barrier from their complex can be higher by 100 kJ/mol or more.", "search": "It's the lowest found in 40 tries with the learned potential OrbMol-v2, refined in PBE0-D3(BJ). Only the potential's own saddle, which lies close by, was followed downhill to both sides.", "check_against_measurements": "This kind of step is unchecked, as the check had no such case. A check on 9 measured activation energies (of β-hydride elimination from alkyls of B, Al and Ga, and of the decay of SiH4, Si2H6 and GeH4) missed its marks, as only 5 gave a saddle in PBE0. With ωB97M-V added for such saddles, 9 of the same cases give one, and ωB97M-V is off by a mean of 10 kJ/mol (6.3%), and most on Si2H6, whose saddle lies under its products. Its changes between like molecules are 83% off, and too few are clear for a verdict.", "from_the_separate_reactants_to_the_saddle_without_tunnelling": {"enthalpy_at_298_K_kJ_per_mol": {"ωB97M-V": 80.0, "PBE0-D3(BJ)": 75.2, "r²SCAN-D4": 57.4, "ωB97M(2)": 86.8, "CCSD(T)": 93.8}, "agreement": "The 5 values agree on its sign. They span 36 kJ/mol, or 46% of ωB97M-V's.", "its_parts_kJ_per_mol": {"ωB97M-V electronic energy": 86.8, "spin–orbit shift": 0.1, "PBE0-D3(BJ) zero-point energy": -1.5, "heating to 298 K": -5.3}, "PBE0-D3(BJ)_entropy_at_298_K_J_per_mol_K": -140, "ωB97M-V_Gibbs_energy_at_1_bar_kJ_per_mol": {"298 K": 122, "500 K": 150, "700 K": 178}, "D3(BJ)_dispersion's_part_of_PBE0's_value_kJ_per_mol": -8.1}, "saddle_in_PBE0-D3(BJ)": {"imaginary_wavenumber_cm⁻¹": 1016, "breaking": [{"bond": "F–H", "length_Å": 1.221, "order": 0.3}, {"bond": "Sn–C", "length_Å": 2.463, "order": 0.36}], "forming": [{"bond": "C–H", "length_Å": 1.332, "order": 0.46}, {"bond": "Sn–F", "length_Å": 2.364, "order": 0.17}], "moving_hydrogen's_intrinsic_charge_e": 0.32, "centre's_intrinsic_charge_e": 1.29, "atoms_Å": "Sn 0.000 0.000 0.000; C -3.017 0.455 0.389; C -1.721 1.248 0.285; H -3.221 -0.116 -0.520; H -3.872 1.116 0.554; H -2.977 -0.247 1.223; H -1.539 1.810 1.201; H -1.757 1.959 -0.544; C -1.074 -0.417 -2.904; C 0.238 -0.325 -2.142; H -1.676 -1.270 -2.581; H -1.686 0.477 -2.766; H -0.911 -0.534 -3.980; H 0.849 -1.218 -2.296; H 0.833 0.520 -2.501; C 0.826 -3.145 0.119; C -0.495 -2.401 0.244; H 1.304 -3.248 1.095; H 1.533 -2.625 -0.532; H 0.693 -4.148 -0.291; H -1.202 -2.979 0.852; H -1.006 -2.301 -0.716; C 2.942 0.963 -0.164; C 1.920 0.456 0.840; H 2.623 1.892 -0.642; H 3.904 1.164 0.317; H 3.124 0.238 -0.960; H 2.251 -0.465 1.323; H 1.739 1.173 1.642; F -0.486 -0.749 2.189; H -0.522 -1.557 1.275"}}, "rates": {"method": "Transition-state theory for this one path, with no tunnelling or recrossing, for a free precursor molecule in 100 Pa of the co-reactant. It's capped where the step or its reverse would outrun the collisions of hard spheres 5 Å across. Where the two bind by over about 90 kJ/mol, most of the precursor can be held as their complex, and reacts more slowly than this. It's the forward rate alone, in the high-pressure limit, so a small molecule at a reactor's pressure can be far slower, and a surface far faster. The rates aren't checked against measurements, and an error of 10 kJ/mol changes one 8-fold at 300 °C. The methods share their entropies, whose error can be tenfold too, and isn't in the spread.", "200 °C": {"log10_of_the_rate_per_s": {"ωB97M-V": -6.1, "PBE0-D3(BJ)": -5.6, "r²SCAN-D4": -3.6, "ωB97M(2)": -6.9, "CCSD(T)": -7.7}, "spread_across_methods_in_powers_of_ten": 4.0, "in_ωB97M-V": {"set_by": "the saddle", "ΔH_kJ_per_mol": 79, "log10_of_the_prefactor_of_exp(−ΔH/RT)_per_s": 2.6}}, "300 °C": {"log10_of_the_rate_per_s": {"ωB97M-V": -4.5, "PBE0-D3(BJ)": -4.1, "r²SCAN-D4": -2.4, "ωB97M(2)": -5.1, "CCSD(T)": -5.8}, "spread_across_methods_in_powers_of_ten": 3.3, "in_ωB97M-V": {"set_by": "the saddle", "ΔH_kJ_per_mol": 79, "log10_of_the_prefactor_of_exp(−ΔH/RT)_per_s": 2.7}}, "400 °C": {"log10_of_the_rate_per_s": {"ωB97M-V": -3.3, "PBE0-D3(BJ)": -3.0, "r²SCAN-D4": -1.6, "ωB97M(2)": -3.9, "CCSD(T)": -4.4}, "spread_across_methods_in_powers_of_ten": 2.8, "in_ωB97M-V": {"set_by": "the saddle", "ΔH_kJ_per_mol": 79, "log10_of_the_prefactor_of_exp(−ΔH/RT)_per_s": 2.8}}}, "species": [{"species": "SnEt4", "name": "tetraethyltin", "formula": "C8H20Sn", "spin": "singlet", "starts_relaxed": {"by the learned potential": 40, "by DFT, until clearly higher": 3}, "in_PBE0-D3(BJ)": {"bonds_to_the_centre": [{"ligand": "Et", "count": 4, "distances_Å": {"Sn–C": 2.161}, "bond_order": 0.86, "relaxed_force_constant_N_per_m": 202, "ligand's_intrinsic_charge_e": -0.28}], "angles_degrees": {"C–Sn–C": [108, 109, 110, 112]}, "centre's_charge_e": {"intrinsic": 1.11, "Bader": 1.55}, "dipole_moment_D": 0.03, "highest_filled_level_eV": -7.01, "orbital_gap_eV": 6.74, "zero_point_energy_kJ_per_mol": 681.1, "entropy_at_298_K_J_per_mol_K": 516, "strongest_harmonic_infrared_bands_[cm⁻¹,km/mol]": [[669, 87], [1038, 55], [3029, 195], [3092, 158], [3114, 140]], "atoms_Å": "Sn 0.000 0.000 0.000; C -1.065 2.888 -0.118; C -1.427 1.544 0.500; H -0.091 3.241 0.231; H -1.796 3.664 0.127; H -1.010 2.829 -1.208; H -2.412 1.213 0.160; H -1.484 1.618 1.588; C -1.350 -0.264 -2.760; C 0.045 -0.176 -2.154; H -1.900 -1.130 -2.383; H -1.946 0.620 -2.525; H -1.319 -0.353 -3.850; H 0.637 -1.059 -2.410; H 0.587 0.685 -2.551; C 0.560 -2.944 0.727; C -0.543 -1.904 0.870; H 1.483 -2.620 1.215; H 0.803 -3.134 -0.321; H 0.280 -3.903 1.171; H -0.784 -1.736 1.922; H -1.464 -2.246 0.392; C 1.925 0.664 2.313; C 1.931 0.560 0.794; H 1.644 -0.283 2.781; H 2.906 0.941 2.710; H 1.213 1.416 2.662; H 2.223 1.509 0.339; H 2.660 -0.182 0.458"}}, {"species": "HF", "name": "hydrogen fluoride", "formula": "HF", "smiles": "F", "spin": "singlet"}, {"species": "SnEt3F", "name": "triethylfluorotin", "formula": "C6H15FSn", "spin": "singlet", "starts_relaxed": {"by the learned potential": 32, "by DFT, until clearly higher": 3}, "in_PBE0-D3(BJ)": {"bonds_to_the_centre": [{"ligand": "Et", "count": 3, "distances_Å": {"Sn–C": 2.147}, "bond_order": 0.85, "relaxed_force_constant_N_per_m": 207, "ligand's_intrinsic_charge_e": -0.25}, {"ligand": "F", "count": 1, "distances_Å": {"Sn–F": 1.954}, "bond_order": 0.56, "relaxed_force_constant_N_per_m": 313, "ligand's_intrinsic_charge_e": -0.63}], "angles_degrees": {"C–Sn–C": [116], "C–Sn–F": [102]}, "centre's_charge_e": {"intrinsic": 1.39, "Bader": 1.79}, "dipole_moment_D": 3.13, "highest_filled_level_eV": -7.4, "orbital_gap_eV": 6.98, "zero_point_energy_kJ_per_mol": 516.7, "entropy_at_298_K_J_per_mol_K": 480, "strongest_harmonic_infrared_bands_[cm⁻¹,km/mol]": [[526, 56], [571, 72], [1050, 46], [3038, 124], [3125, 71]], "atoms_Å": "Sn 0.000 0.000 0.000; C 3.021 -0.190 0.525; C 2.022 -0.382 -0.609; H 2.961 0.817 0.941; H 2.843 -0.893 1.342; H 4.048 -0.344 0.183; H 2.073 -1.395 -1.017; H 2.230 0.302 -1.435; C -1.993 -0.488 2.285; C -0.626 -0.965 1.813; H -2.274 -0.956 3.231; H -2.776 -0.725 1.561; H -2.005 0.593 2.437; H -0.617 -2.045 1.645; H 0.143 -0.755 2.559; C -1.028 0.934 -2.740; C -1.452 0.042 -1.581; H -0.115 0.571 -3.217; H -1.800 0.980 -3.512; H -0.837 1.956 -2.406; H -1.631 -0.984 -1.912; H -2.383 0.396 -1.133; F 0.078 1.877 0.538"}}, {"species": "C2H6", "name": "ethane", "formula": "C2H6", "smiles": "CC", "spin": "singlet"}], "run_times": ["search over shapes, conformers and spins, with the learned potential OrbMol-v2, 4 runs (2 to 29 atoms): 10 to 296 s each on 4 vCPUs (AMD EPYC, Intel Xeon).", "PBE0-D3(BJ) relaxations and vibrations, in the DFT code (29 atoms): 379 s on 16 vCPUs (AMD EPYC).", "single points in four functionals, with PBE0's charges and bond orders, in the DFT code, 2 runs (29 to 31 atoms): 140 to 142 s each on 16 vCPUs (AMD EPYC).", "PBE0-D3(BJ) relaxations and vibrations, in the DFT code, 2 runs (2 to 8 atoms): 4 to 12 s each on 4 vCPUs (AMD EPYC).", "single points in four functionals, with PBE0's charges and bond orders, in the DFT code, 2 runs (2 to 8 atoms): 9 to 19 s each on 4 vCPUs (AMD EPYC).", "PBE0-D3(BJ) relaxations and vibrations, in the DFT code (23 atoms): 433 s on 8 vCPUs (AMD EPYC).", "single points in four functionals, with PBE0's charges and bond orders, in the DFT code (23 atoms): 166 s on 8 vCPUs (AMD EPYC).", "PBE0 single points without and with spin–orbit coupling, in the DFT code, 3 runs (23 to 31 atoms): 20 to 30 s each on 8 vCPUs (AMD EPYC).", "CCSD(T) in a triple-zeta basis, and MP2 in a quadruple-zeta one, in the DFT code, 2 runs (29 to 31 atoms): 36 to 55 s each on one H100.", "PBE0 single points without and with spin–orbit coupling, in the DFT code, 2 runs (2 to 8 atoms): 3 to 5 s each on 4 vCPUs (AMD EPYC).", "CCSD(T) in a triple-zeta basis, and MP2 in a quadruple-zeta one, in the DFT code, 2 runs (2 to 8 atoms): 3 to 8 s each on 4 vCPUs (AMD EPYC).", "CCSD(T) in a triple-zeta basis, and MP2 in a quadruple-zeta one, in the DFT code (23 atoms): 474 s on 32 vCPUs (AMD EPYC).", "search for the saddle point, with the learned potential OrbMol-v2 (31 atoms): 1,197 s on 4 vCPUs (AMD EPYC).", "PBE0-D3(BJ) saddle search and vibrations, in the DFT code (31 atoms): 146 s on 16 vCPUs (AMD EPYC)."]}